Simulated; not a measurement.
{"formula": "Mg4Cu2Zn3", "space_group": "C2/m", "property": "orbital make-up of the electronic states", "method": {"name": "r²SCAN, with Löwdin's projections of the states", "program": "our DFT code", "known_error": "In our tests on 61 crystals, our DFT code and VASP agreed within 0.05 eV on a centre and 1 point on a share nine times in ten, but another choice of orbitals often changes a share by 10 to 60% of itself, and typically moves a centre by 0.1 eV, or by 0.3 for an early metal's d and 0.7 for a metal's p."}, "notes": ["Our DFT code projects the states on free atoms' orbitals, made orthogonal by Löwdin's method, and our own script averages over energy, so counts and shares are approximate.", "A shell's centre is the mean energy of the middle 80% of its filled states, over all its element's atoms, and its marks are the means around their 10% and 90% points. Its count includes its share of the bonds, so a formally empty shell has one too.", "In our tests against measurement (in arXiv:1505.05245 and arXiv:2007.11150), r²SCAN put the d states of Zn and Cd 1.6 to 3.2 eV too high.", "Energies are from the Fermi level, and states are counted down to −12 eV, or −17 for Zn 3d. A shell may have gaps between its marks, so its centre is a mean and needn't be a level. Weight in a distant band can pull a mark far out, and the centre too.", "Densities of states are of both spins, and are converged to about 5%, except beside narrow peaks and in dips. Those at the Fermi level are averaged over about 0.1 eV, so beside a steep edge they take in its tail."], "caution": "Some of these results are doubtful; see the notes after them.", "values": {"filled_shells": {"Cu 3d": {"electrons_per_atom": 9.8, "centre_eV": -3.49, "lower_mark_eV": -4.1, "upper_mark_eV": -2.9}, "Zn 3d": {"electrons_per_atom": 10.0, "centre_eV": -7.55, "lower_mark_eV": -7.8, "upper_mark_eV": -7.3}}, "states_at_the_fermi_level_per_eV_per_atom": 0.26, "mean_states_per_eV_per_atom_in_ranges_from_the_fermi_level": {"−1.5 to 0 eV": 0.33, "−0.3 to 0 eV": 0.29, "0 to 0.3 eV": 0.25, "0 to 1.5 eV": 0.26}, "shares_at_the_fermi_level_percent": {"Cu 3d": 4, "Zn 3d": 1, "the rest": 96}, "states_at_the_fermi_level_per_eV_per_atom_of_its_element": {"Cu 3d": 0.044, "Zn 3d": 0.004}}, "structure": {"cell": {"a": 13.279, "b": 4.231, "c": 5.47, "beta": 101.21}, "sites": [["Mg", "4i", 0.2186, 0, 0.2035], ["Mg", "4i", 0.4119, 0, 0.6198], ["Cu", "4i", 0.4056, 0, 0.0922], ["Zn", "2a", 0, 0, 0], ["Zn", "4i", 0.1317, 0, 0.6938]], "relaxed_in": "r²SCAN", "starting_structure": "a calculated one from the Alexandria database"}, "ground_state": {"method": "r²SCAN", "program": "our DFT code", "energy_above_hull_meV_per_atom": 92, "magnetic_order": "none"}, "notes_on_the_results": {"notes": ["Within 1.5 eV of the Fermi level the density of states, per eV and atom and averaged over about 0.1 eV, is highest (0.37) at −0.90 eV. Within 1.5 eV of the Fermi level it is lowest (0.22) at +0.65 eV.", "The rest of the states lies in shells that aren't named, such as most elements' outer s, or in no orbital, as between the atoms. At the Fermi level it is so large that the named shells are a poor description. Most metals' empty p shells aren't projected on, so their neighbours' counts and shares take in part of that weight."]}, "run_times": {"this_property": ["Our DFT code, r²SCAN single point with density of states (9 atoms, 567 k-points, 3,072-point k-mesh for the density of states): 38 s on 16 vCPUs (AMD EPYC)."]}}